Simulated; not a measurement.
{"formula": "CuMg3Sn2S8", "space_group": "Imm2", "property": "a calculation that gave no result", "of": {"calculation": "the phonons' Boltzmann equation", "settings": {"functional": "r2SCAN", "temperature": 300, "grain": 100}}, "method": {"name": "the phonons' Boltzmann equation, for the crystal as relaxed in r²SCAN", "program": "dft"}, "notes": ["The remaining notes are on the crystal's structure and ground state.", "r²SCAN can give a metal moments that are too large, or that the real one lacks, and can choose the wrong order."], "structure": {"cell": {"a": 7.375, "b": 7.531, "c": 10.474}, "sites": [["Cu", "2a", 0, 0, 0], ["Mg", "2b", 0, 0.5, 0.2823], ["Mg", "4c", 0.2503, 0, 0.3897], ["Sn", "4d", 0, 0.2502, 0.6402], ["S", "4c", 0.24, 0, 0.6346], ["S", "4c", 0.2524, 0, 0.1409], ["S", "4d", 0, 0.23, 0.4017], ["S", "4d", 0, 0.2585, 0.8821]], "relaxed_in": "r²SCAN", "starting_structure": "a calculated one from the Materials Project"}, "ground_state": {"method": "r²SCAN", "program": "dft", "energy_above_hull_meV_per_atom": 64, "magnetic_order": "ferromagnetic"}, "notes_on_the_results": {"notes": ["The conductivity isn't settled, since in 2 of the first 2 pairs of displaced supercells the electrons settled with other magnetic moments than the crystal's at rest. The supercells have other k-points and another smearing than the ground state, which can change a metal's moments too.", "The remaining notes are on the crystal's structure and ground state.", "The ground state's Fermi level lies about 0.3 eV below a gap of about 0.6 eV, with 1 hole between them for every 14 atoms."]}, "run_times": {"this_calculation": ["Drawing of randomly displaced supercells: 2 s on 4 vCPUs (AMD EPYC).", "r²SCAN single point, 4 runs (spin-polarised): from 37 s (42 atoms, 24 k-points) to 96 s (70 atoms, 16 k-points) on 16 vCPUs (AMD EPYC), summing to 4.5 min.", "Together these used 73 vCPU-minutes."]}}